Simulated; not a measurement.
{"defect": "a dangling bond on Si, backed by two Si and one O", "passivant": "Sb in place of the Si", "place": "0.6 Å into the Si from interface 1, the upper (001) face of Si under SiO₂", "stack": "HfO₂/SiO₂ on Si(001)", "series": ["one dangling bond's passivants (at H102, a dangling bond on Si, backed by two Si and one O) in a stack of HfO₂/SiO₂ on Si(001), by the passivant", "Sb in place of the Si on the dangling bonds in a stack of HfO₂/SiO₂ on Si(001)", "Sb in place of the X (X is the site's own atom), at the dangling bond that H102 leaves in a stack of HfO₂/SiO₂ on Si(001), and in stacks of the same bonding, by the channel's share of Ge"], "model": "The clean cell has 289 atoms and is 10.9 × 10.9 Å in the plane. It repeats 16 Å of Si, 6 Å of amorphous SiO₂, 10 Å of amorphous HfO₂ and 6 Å of amorphous SiO₂, with no vacuum. The cell is a periodic stack of 16 Å of Si(001), at its own r²SCAN lattice in the plane, and 10 Å of amorphous HfO₂, of about 9.5 g/cm³, with 6 Å of amorphous SiO₂ between them on each side. The channel's two faces have 24 Si–O and 4 Si–H bonds, and 2 Si–Si between their own atoms. The film has just enough oxygen to close every shell. The learned potentials NEP89 and PET-MAD melted the film and cooled it over about 160 ps, with restraints that kept the faces' chosen bonds, the layers and a small dipole, and kept it from crystallising. It was chosen from several such quenches for a clean gap and a weak field in the channel, in r²SCAN. r²SCAN made and undid 24 defects in it, to let it settle, and relaxed its atoms and its period. A real interface has many local structures, and this is only one model.", "method": "Plane-wave PAW DFT in our DFT code, with waves that fade out about a cutoff of 510 eV and end at 561, the one k-point (¼, ¼, ¼) and 0.01 eV of Gaussian smearing. The meta-GGA r²SCAN and the screened hybrid HSE06 each relaxed all the atoms, at a fixed lattice. The learned potential PET-MAD, which knows no charge, relaxed 12 starts of the bare defect and 16 with the passivant, and proposed their forms. Rough neutral single points, and then the relaxed states' orbitals, suggested which charges could be stable with the Fermi level between about -1.6 and 2.7 eV on HSE06's scale below. No charge past ±4 was tried, nor past ±2 in a cell that differs from the clean one only by an O atom or an added H. r²SCAN relaxed the likeliest forms, and any that were built by rule, with the charge +1, 0 or −1 when bare and +2, +1, 0, −1 or −2 with the passivant. HSE06 relaxed the lowest of them, and further starts. Each charge's lowest state was then solved again with a free spin and a search for lower electronic states. A charge counts only if it stays at the defect, and its periodic images are removed by this study's own solution of Komsa and Pasquarello's model for layered dielectrics. The single points are only of the charges that HSE06 holds. So small a cell can't show a shallow level. A layer's band edges are calculated apart, in the same functional on a k-mesh, and lined up by the potential at its inner atoms. They are the bulk material's, and lack a thin layer's confinement, though a monolayer's are those of the lone sheet. A crystal's have r²SCAN's shift from spin–orbit coupling, which nothing else has, and a glass's lie in the tails of its bands. No energy has vibrations or temperature.", "known_errors": "Against 10 measured activation energies of H₂'s reaction with dangling bonds and of the H's loss, with zero-point terms, HSE06 was 0.35 eV off on average (16% of their size). That missed our marks, but beat predicting no change between like cases. The others' mean misses were: HISS 0.36 eV (17%), r²SCAN 0.39 eV (18%). At the Si and Ge of a channel, its barriers counted from H₂ in the gas were on average 0.33 eV too low (21%), and its energies to free an H atom 0.48 eV too high (18%). Some of the measured barriers count from H₂ dissolved in the oxide, which could move that first error by 0.1 eV (6%) either way. Those are all in Si, SiGe, SiC or SiO₂, and no other material's, passivant's or step's energy was checked. r²SCAN's anharmonic X–H stretches were on average 2.6% from 12 measured ones, some of them on free surfaces. That failed our check, as it did no better between like cases than predicting no change. Against 10 measured levels of dangling bonds at Si and SiC under SiO₂, HSE06 was 0.58 eV off on average (28% of the gap). That failed our check, as it did no better between like cases than predicting no change. On Si its +1/0 levels were on average 0.31 eV too low (28%), and its 0/−1 levels 0.13 eV too high (12%). On SiC those of a C adatom over a second-layer C, which may not be the measured centre, were 2.01 eV too high (62%). Against 46 measured levels of main-group defects in bulk crystals, placed in the middle of such stacks' channels, HSE06 gave a value for 43, and was 0.13 eV off on average (7% of the gap). That missed our marks, but beat predicting no change between like cases. Against 24 measured levels of transition metals placed likewise, HSE06 was 0.18 eV off on average (13% of the gap). That passed our check. Against 9 measured levels in insulators, which are less surely assigned, HSE06 gave a value for 7, and was 0.54 eV off on average (8% of the insulator's calculated gap), mostly too low. That missed our marks, but beat predicting no change between like cases. Against 36 measured valence offsets at insulators, HSE06 was 0.73 eV off on average (36% of their size), mostly too low. That missed our marks, but beat predicting no change between like cases. HSE06's isotropic hyperfine couplings were a median of 22% from 9 measured ones. That missed our marks, but beat predicting no change between like cases. This stack's HSE06 barrier for holes from Si into amorphous SiO₂, as a mean over its interfaces, is 0.61 eV (14%) under the median of 4 laboratories' measurements. This stack's HSE06 barrier for holes from amorphous HfO₂ into amorphous SiO₂, as a mean over its interfaces, is 0.54 eV (53%) under the median of 2 laboratories' measurements. This stack's HSE06 barrier for electrons from the valence edge of Si into amorphous SiO₂, as a mean over its interfaces, is 0.63 eV (15%) under the median of 2 laboratories' measurements. A 4×4 k-mesh moved r²SCAN's formation energies of seven defects by up to 0.03 eV (about 1%) in a stack on Si that is 12 Å wide, and a Si vacancy's by 0.18 eV (about 5%) in one of 11 Å. The search for forms had one round unless the method says two, and it can miss a lower one, above all in a glass. After one round, a harder search put some charge over 0.1 eV lower in r²SCAN in 18 of 70 random defects, by 0.55 eV on average (19% of those formation energies) and up to 1.3. After two, a third round did so in 8 of 50 others, by 0.47 eV on average (23% of those formation energies) and up to 1.0. A state with fewer than two unpaired electrons had our DFT code's light search for lower electronic states, and its standard one lowered none of 180 such states. In 139 defects, VASP's r²SCAN levels on the same structures differed by 0.02 eV on average (0.8% of the first layer's HSE06 gap). In 73 cases drawn at random, a wider search from another seed found a passivated form over 0.1 eV lower in r²SCAN for 21, by up to 3.44 eV (74% of its binding energy). In 69 cases, VASP's r²SCAN binding energy on the same structures differed by 0.03 eV on average (0.5%).", "notes": ["Bare: At a level outside the gap of Si, one of the two charges would in time give its carrier to those bands. It stays at the defect here, since this thin cell's gap is wider or its own atoms hold it.", "With the passivant: Other charges were tried only in r²SCAN, which gave none that HSE06 took up. This cell can't show a shallow level."], "conventions": "Edges, levels and orbitals count from each functional's own valence edge of Si, where that layer comes nearest to the bare defect. A built-in field makes that edge vary with depth, which moves any energy that changes the charge. A binding energy is what it takes to remove the passivant, and a reaction energy is negative where passivation gives energy off. A solid element has its r²SCAN structure, a dense k-mesh, and no spin unless it's Cr, Mn, Fe, Co or Ni. An energy at an edge or at mid-gap has the Fermi level there in Si, and each defect in its lowest held charge. Atoms keep their numbers in the clean stack, added ones follow those, and z runs across the layers. Each near atom is at its periodic image nearest the defect, so a bond may cross the cell's edge. An IAO charge is an atom's charge in our DFT code's intrinsic atomic orbitals.", "band_edges_eV": {"HSE06": {"Si": {"valence": 0.0, "conduction": 1.13}, "amorphous SiO₂": {"valence": -3.96, "conduction": 3.52}, "amorphous HfO₂": {"valence": -3.2, "conduction": 2.36}}, "HISS": {"Si": {"valence": 0.0, "conduction": 1.41}, "amorphous SiO₂": {"valence": -4.45, "conduction": 4.1}, "amorphous HfO₂": {"valence": -3.63, "conduction": 2.73}}, "TASK": {"Si": {"valence": 0.0, "conduction": 1.0}, "amorphous SiO₂": {"valence": -3.73, "conduction": 4.77}, "amorphous HfO₂": {"valence": -2.93, "conduction": 2.39}}, "r²SCAN": {"Si": {"valence": 0.0, "conduction": 0.76}, "amorphous SiO₂": {"valence": -3.36, "conduction": 3.0}, "amorphous HfO₂": {"valence": -2.68, "conduction": 1.77}}, "G₀W₀ from HSE06, in the bulk crystal, on HSE06's scale, with no like correction to the defect's levels": {"known_error": "G₀W₀'s edges aren't shown to be better than the hybrids'. It has no vertex terms or vibrations, its gap of Si is 1.41 eV, or 26% over the 1.12 measured at room temperature, and a start from r²SCAN made seven crystals' gaps 6 to 15% narrower.", "Si": {"valence": -0.55, "conduction": 0.86}}}, "reaction_energy_at_mid-gap_eV": {"exchanging atoms with rhombohedral Sb and Si": {"HSE06": 0.23, "HISS": 0.23, "r²SCAN": 0.2}}, "effect on the gap of Si": {"bare, it has a deep level in the gap; with the passivant, it is neutral across the gap": ["HSE06", "HISS", "r²SCAN"]}, "lowest_held_charges_as_the_Fermi_level_rises_through_that_gap": {"bare": {"HSE06": ["+1", "0"], "HISS": ["+1", "0"], "TASK": ["+1", "0"], "r²SCAN": ["+1", "0"]}, "passivated": {"HSE06": ["0"], "HISS": ["0"], "r²SCAN": ["0"]}}, "charge_transition_levels_eV": {"bare": {"+1/0": {"HSE06": 0.4, "HISS": 0.5, "TASK": 0.17, "r²SCAN": 0.11}, "0/−1": {"HSE06": 1.35, "HISS": 1.69, "TASK": 1.27, "r²SCAN": 1.07}}, "passivated": "No deep level was found."}, "agreement_of_the_functionals": {"all_give_the_reaction_with_the_elements_one_sign": true, "all_give_one_effect_on_the_gap": true}, "bare_at_mid-gap_in_HSE06": [{"charge": "0", "net_spin_moment_mu_B": 1, "atoms": [{"atom": "Si91", "bonds_angstrom": {"O97": 1.659, "Si81": 2.315, "Si88": 2.324}, "bond_angles_degrees": [107.5, 107.9, 112.8], "iao_charge": 0.52, "iao_charge_in_the_clean_stack": 0.67}], "largest_move_of_a_host_atom_angstrom": {"within 5 Å": 0.06, "beyond": 0.03}, "hirshfeld_spins": {"Si91": 0.55}, "hyperfine_couplings_MHz": [{"atom": "Si91", "isotope": "Si-29", "isotropic": -464.3, "principal_values": [-597.8, -399.1, -396.1]}, {"atom": "Si81", "isotope": "Si-29", "isotropic": -28.8, "principal_values": [-41.5, -23.4, -21.6]}, {"atom": "Si88", "isotope": "Si-29", "isotropic": -28.7, "principal_values": [-41.3, -23.4, -21.5]}, {"atom": "O97", "isotope": "O-17", "isotropic": -25.5, "principal_values": [-38.6, -19.2, -18.5]}], "localised_orbitals": [{"eV": 0.03, "spin": "up", "filling": 1.0, "share_on_the_near_atoms": 0.78, "largest_shares": {"Si91": 0.4, "Si81": 0.08, "Si88": 0.08}}], "included_correction_for_periodic_images_eV": 0.0}], "passivated_in_HSE06": [{"charge": "0", "net_spin_moment_mu_B": 0, "atoms": [{"atom": "Sb290", "bonds_angstrom": {"O97": 2.014, "Si81": 2.541, "Si88": 2.558}, "bond_angles_degrees": [94.1, 95.2, 101.8], "iao_charge": 0.61}], "new_bonds_angstrom": {"Si81–Sb290": 2.54, "Si88–Sb290": 2.56, "O97–Sb290": 2.01}, "largest_move_of_a_host_atom_angstrom": {"within 5 Å": 0.13, "beyond": 0.04}, "included_correction_for_periodic_images_eV": 0.0, "near_atoms_angstrom": {"Sb290": [0.0, 0.0, 0.0], "O97": [-1.41, -1.37, 0.42], "Si81": [1.21, -1.43, -1.71], "Si88": [-1.54, 1.4, -1.49], "O129": [-1.23, 0.47, 2.67], "O272": [0.68, -1.47, 2.73], "Si94": [-2.49, -2.45, -0.13], "Si217": [-0.78, -0.97, 3.31], "O101": [2.65, -2.11, 1.03], "Si90": [2.28, -2.94, -0.31], "Si175": [-1.46, 2.06, 2.84], "Si76": [2.63, 0.07, -2.78], "O107": [-2.33, 2.63, 1.58], "Si96": [-3.01, 2.4, 0.09], "Si75": [-0.13, 2.75, -2.81], "Si119": [2.2, -2.06, 2.59], "O205": [-0.02, 2.8, 2.85]}}], "charges_tried_and_not_held_with_the_passivant": {"r²SCAN": {"+2": "a hole lay in the stack's own filled states, wholly or in part", "+1": "a hole lay in the stack's own filled states, wholly or in part", "−1": "an electron lay in the stack's own empty states, wholly or in part", "−2": "an electron lay in the stack's own empty states, wholly or in part"}}, "run_times": ["r²SCAN relaxation in our DFT code, 17 runs (288 to 289 atoms): 144 to 570 s each on 16 vCPUs (AMD EPYC).", "search of the defect's forms with the learned potential PET-MAD, 2 runs (288 atoms): 255 to 442 s each on 16 vCPUs (AMD EPYC).", "r²SCAN single point with a search for lower states in our DFT code, 2 runs (288 to 289 atoms): 178 to 184 s each on 32 vCPUs (AMD EPYC).", "r²SCAN rough single points on the proposed forms in our DFT code, 4 runs (288 atoms): 39 to 143 s each on 16 vCPUs (AMD EPYC).", "r²SCAN single point with a search for lower states in our DFT code, 3 runs (288 atoms): 22 to 35 s each on one H200.", "HSE06 relaxation in our DFT code, 2 runs (288 to 289 atoms): 437 to 481 s each on 32 vCPUs (AMD EPYC).", "HSE06 single point with a search for lower states in our DFT code (289 atoms): 74 s on one H100.", "HSE06 relaxation in our DFT code, 2 runs (288 atoms): 25 to 31 s each on one H200.", "HSE06 relaxation in our DFT code (288 atoms): 44 s on one H100.", "HSE06 single point with a search for lower states in our DFT code, 3 runs (288 atoms): 68 to 74 s each on one H200.", "HISS single point with a search for lower states in our DFT code, 5 runs (288 to 289 atoms): 94 to 114 s each on one H200.", "TASK single point with a search for lower states in our DFT code, 2 runs (288 atoms): 18 to 39 s each on one H200.", "TASK single point with a search for lower states in our DFT code (289 atoms): 215 s on 32 vCPUs (AMD EPYC).", "TASK single point with a search for lower states in our DFT code (288 atoms): 37 s on one H100.", "HSE06 single point with a search for lower states in our DFT code (288 atoms): 1,333 s on 60 vCPUs (AMD EPYC)."]}